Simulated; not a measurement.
{"property": "adsorption energy", "adsorbate": "HCl", "adsorbate_name": "hydrogen chloride", "adsorbate_formula": "HCl", "surface": "W(110), with half a layer of O in threefold hollows (2×1)", "series": ["Adsorption of the hydrides of Si, P, S and Cl on W(110), with half a layer of O in threefold hollows (2×1), changing the element", "Adsorption of the hydrogen halides on W(110), with half a layer of O in threefold hollows (2×1), changing the halogen", "Adsorption of chlorinating gases on W(110), with half a layer of O in threefold hollows (2×1), changing the gas", "Adsorption of HCl on metals with adsorbed O, changing the metal, with its usual cover of O"], "definition": "The energy of the slab with one adsorbate, less those of the relaxed clean slab and the free adsorbate, so that a negative one means binding. It has no zero-point, thermal or spin–orbit term.", "method": "Plane-wave PAW DFT, with a dipole correction and Gaussian smearing of 0.2 eV, extrapolated to none. r²SCAN+rVV10 relaxed the slabs at a cutoff of 570 eV with a Γ-centred 3×3 mesh. rev-vdW-DF2 and vdW-DF2 each relaxed the lowest structure and its references again, with no search of its own (so a looser form may be lower in it) and with the slab scaled to its own lattice, at 510 eV (570 for vdW-DF2). The free adsorbate is in a box, at Γ with 0.01 eV of smearing. The DFT code's cutoffs are the middle of a smooth edge, and its single points have its search for lower electronic states. The slab's runs have no spin.", "slab": "The slab was cut from the bulk crystal, with 4 atomic layers. The lowest 2 are held at the bulk's places. Its cell has 64 W and 8 O, and one adsorbate on one side, which is 0.88 per nm².", "search": "The learned potential PET-MAD with D3 and another learned potential proposed poses from 208 starts and 24 further moves. DFT took a few steps in 12 trials, and went on to relax 6. The search was for the whole molecule, and didn't look for its reactions, whose products may lie much lower. Starts were put in contact, so a barrier may lie between the gas and a structure here.", "known_errors": "This sort of face wasn't checked against measurements. On others r²SCAN+rVV10 mostly bound small adsorbates too strongly, with mean errors of 23% for atoms, radicals and CO on bare metals, 31% for other molecules there and 41% on bare conducting compounds. Against the RPA on its own structures, on Cu, Ru, Mo and TiN, r²SCAN+rVV10 bound molecules more strongly by 0.42 eV on average (44%, in 38 cases), and atoms and radicals by 0.45 eV (12%, in 17). rev-vdW-DF2 did so by 21% and 13%. In 70 random cases, two searches that were at least as thorough as this one differed by over 0.05 eV in five (by up to 1.2 eV, or about 50%), and in a sixth only one of them found a minimum with the molecule whole. So a lower structure is missed in a few per cent or more. In 25 cases, 1.3 to 2 times the area moved the energy by 0.02 eV on average (1%), and 0.19 at most. On ten metallic faces two more held layers moved CO's and O's energies by 0.06 eV on average (2%), and by 0.13 at most.", "adsorption_energy_eV": {"r²SCAN+rVV10": -0.35, "rev-vdW-DF2": -0.29, "vdW-DF2": -0.26}, "agreement": "The 3 functionals agree on the sign. They span 0.09 eV, or 26% of r²SCAN+rVV10's value.", "lower_product_from_another_start": {"about": "So in r²SCAN+rVV10 the whole adsorbate is at best metastable. The barrier to this wasn't calculated and may be high, and other products may lie lower.", "binding": "It is split into Cl (bonded to the surface's W) and H (bonded to the surface's W). Within the adsorbate 1 Cl–H bond opened.", "energy_from_the_same_zero_eV": {"r²SCAN+rVV10": -2.22, "rev-vdW-DF2": -1.97, "vdW-DF2": -1.45}}, "in_r²SCAN+rVV10": {"geometry": {"about": "A bond here is a distance within 0.4 Å of the sum of two covalent radii, or 0.3 Å with H, and a partial one within about 0.7 Å.", "binding": "Its Cl is near enough to the surface's W for a long or partial bond. It donates 1 hydrogen bond.", "bonds_to_the_surface": {"adsorbate Cl to surface W (which had 1 O among its neighbours)": {"ang": [3.22], "bond_index_ICOBI": [0.09]}}, "hydrogen_bonds_ang": [{"adsorbate Cl–H···O": 1.92}], "height_of_its_lowest_Cl_over_the_outermost_O_ang": 1.98, "its_most_changed_bonds_free_and_adsorbed_ang": {"Cl–H": [[1.278, 1.3]]}, "largest_move_in_the_slab_but_for_H_ang": {"O": 0.05}, "shortest_distance_to_its_periodic_images_ang": 9.86}, "parts_of_the_energy_eV": {"straining_the_slab": 0.02, "straining_the_adsorbate": 0.01, "joining_the_two_in_those_shapes": -0.38}, "rVV10's_term_within_the_whole_eV": -0.17, "bader_charges_e": {"net_on_the_adsorbate's_atoms": 0.02, "at_its_closest_bonds_before_and_after": {"adsorbate Cl": [-0.29, -0.35], "surface W (which had 1 O among its neighbours)": [0.38, 0.39]}}, "dipole_of_the_free_adsorbate_debye": 1.12, "work_function_clean_and_covered_eV": [5.13, 5.03], "d_band_centre_of_the_clean_site_from_the_fermi_level_eV": {"W": -0.18}, "vibrations": {"about": "Harmonic and unscaled. The slab is fixed. Modes against the surface are rough, and those under 100 cm⁻¹ aren't listed.", "free_per_cm": [2974], "adsorbed_per_cm": [2675, 410, 363], "change_of_zero_point_energy_on_adsorption_eV": 0.04}, "other_relaxed_structures": [{"binding": "No atom of it is within bonding distance of the surface. It donates 1 hydrogen bond.", "energy_from_the_same_zero_eV": -0.33}], "structure": {"about": "In Å, from the slab's nearest atom, with z along the outward normal.", "cell_ang": [[10.951, 0.0, 0.0], [-3.65, 10.325, 0.0], [0.0, 0.0, 25.0]], "adsorbate": ["Cl -2.09 -0.97 1.96", "H -0.98 -0.40 1.61"], "nearest_atoms_of_the_slab": ["O 0.00 0.00 0.00", "W -1.49 -0.85 -1.20", "O 0.87 -2.60 -0.02", "O -0.95 2.56 -0.02", "O -4.60 -2.60 -0.02", "W 1.38 -0.95 -1.16", "W -4.11 -0.95 -1.17", "W 0.47 1.64 -1.17", "W -2.38 1.74 -1.22", "O -5.52 -0.02 -0.02"]}}, "as_the_other_functionals_relaxed_it": {"rev-vdW-DF2": {"lattice_longer_by_percent": 0.3, "distance_from_its_Cl_to_W_ang": 3.27}, "vdW-DF2": {"lattice_longer_by_percent": 2.7, "binding": "No atom of it is within bonding distance of the surface. It donates 1 hydrogen bond.", "distance_from_its_Cl_to_W_ang": 3.74}}, "orbital_levels_from_the_vacuum_eV": {"about": "An empty level within 1.2 eV of the vacuum is left out.", "r²SCAN+rVV10": {"free_adsorbate": {"highest_filled": -8.34}}}, "runs_below": "They are those on the slab with its adsorbate, and any that ran out of memory. The references' had like inputs, and are left out with their warnings. The first steps were stopped after six on purpose, which the DFT code can call a failure.", "run_times": ["relaxations with a learned potential, and not DFT (74 atoms): 19 s on one shared H100.", "search for poses with the learned potential PET-MAD-S 1.6.0 and D3 (74 atoms): 257 s on 16 vCPUs (AMD EPYC).", "r²SCAN+rVV10 first steps from several poses in the DFT code, 4 runs (74 atoms): 498 to 1,518 s each on 8 vCPUs (AMD EPYC).", "r²SCAN+rVV10 relaxation, 4 runs (74 atoms): 105 to 403 s each on 8 vCPUs (AMD EPYC).", "r²SCAN+rVV10 forces at displaced structures, for vibrations, in the DFT code (74 atoms): 1,475 s on 8 vCPUs (AMD EPYC).", "run in the DFT code that needed more memory, 2 runs: 312 to 485 s each on 8 vCPUs (AMD EPYC).", "r²SCAN+rVV10 single point (74 atoms): 273 s on 16 vCPUs (AMD EPYC).", "r²SCAN+rVV10 single point, 3 runs (74 atoms): 322 to 396 s each on 8 vCPUs (AMD EPYC).", "rev-vdW-DF2 relaxation, 2 runs (74 atoms): 155 to 200 s each on 8 vCPUs (AMD EPYC).", "rev-vdW-DF2 single point, 2 runs (74 atoms): 68 to 84 s each on 8 vCPUs (AMD EPYC).", "vdW-DF2 relaxation, 2 runs (74 atoms): 482 to 709 s each on 8 vCPUs (AMD EPYC).", "vdW-DF2 single point, 2 runs (74 atoms): 96 to 118 s each on 8 vCPUs (AMD EPYC)."]}